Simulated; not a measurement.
{"formula": "Mg5Ga3", "space_group": "Fmmm", "property": "plasma frequency and Fermi velocity", "method": {"name": "r²SCAN", "program": "The DFT code and BoltzTraP2 26.3.1", "known_error": "In our tests on 28 metals, its plasma frequencies missed the measured ones by 13% in the median and were mostly too high, most of all in the magnets Fe and FeSn, at 1.7 and 2.6 times the measured."}, "notes": ["BoltzTraP2 interpolated the bands from 1573 irreducible k-points. The sums over the Fermi surface are at 300 K, without spin–orbit coupling. The plasma frequency is Drude's, unscreened. All electrons are taken to have one mean free path λ, which isn't calculated. Correlations that make electrons heavier are left out."], "structure": {"cell": {"a": 6.098, "b": 8.25, "c": 12.305}, "sites": [["Mg", "4a", 0, 0, 0], ["Mg", "16j", 0.25, 0.25, 0.129], ["Ga", "4b", 0, 0, 0.5], ["Ga", "8i", 0, 0, 0.2435]], "relaxed_in": "r²SCAN", "starting_structure": "a calculated one from the Alexandria database"}, "values": {"plasma_frequency_eV": 7.38, "rms_fermi_velocity_1e5_m_per_s": 10.8, "resistivity_times_mean_free_path_1e-16_ohm_m2": 10.4, "lowest_plasma_frequency_eV": 6.8, "highest_plasma_frequency_eV": 7.79, "resistivity_times_mean_free_path_along_best_axis_1e-16_ohm_m2": 9.72, "resistivity_times_mean_free_path_along_worst_axis_1e-16_ohm_m2": 11.7}, "ground_state": {"method": "r²SCAN", "program": "dft", "energy_above_hull_meV_per_atom": 67, "magnetic_order": "none"}, "notes_on_the_results": {"notes": ["The plasma frequency is 7.79 eV along a, 7.52 along b and 6.80 along c, with a root mean square of 7.38. On their own k-mesh, these sums have 0.35 states per eV and atom at the Fermi level.", "The resistivity times λ is 9.72 × 10⁻¹⁶ Ω m² along a, 9.92 along b and 11.7 along c, with a harmonic mean of 10.4.", "The remaining notes are on the crystal's structure and ground state.", "Another structure of this formula, one built by analogy with a form of Ca₅Ga₃, in space group I4/mcm, lies 37 meV per atom below the crystal."]}, "run_times": {"this_property": ["r²SCAN single point with band energies (8 atoms, 320 k-points, bands at 97 k-points): 19 s on 4 vCPUs (Intel Xeon).", "r²SCAN single point with band energies, 6 runs (8 atoms, 320 k-points): from 7 s (bands at 320 k-points) to 22 s (bands at 1,573 k-points) on 16 vCPUs, summing to 72 s.", "BoltzTraP2, band interpolation and Boltzmann transport, 4 runs (8 atoms, 6 bands): from 14 s (97 irreducible k-points) to 24 s (1,573 irreducible k-points) on 4 vCPUs (AMD EPYC), summing to 70 s.", "Together these used 25 vCPU-minutes."]}}